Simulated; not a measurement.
{"formula": "Sc2RhIn8", "space_group": "P4/mmm", "property": "relaxed structure and formation energy", "method": {"name": "r²SCAN", "program": "dft", "known_error": "On alloys and other crystals with few anions or none in our tests, it missed measured formation enthalpies by 0.05 eV per atom and volumes by 1.5% on average. Its competing phases and elements may have used any of our builds. Put on one zero, their energies agreed within 0.13 meV per atom in nine of ten, but about one magnetic run in fifty ended in another state."}, "notes": ["A learned potential took the relaxation's first steps, and DFT finished it. No distortion of lower symmetry was looked for, except any that an order of spins or orbitals brings, so the crystal may be unstable against one.", "The hull is built from a list of measured and predicted phases of these elements, in the same method. Most of those were relaxed by a learned potential and then loosely by DFT, which in a few left the potential's cell as it was.", "In our tests the cohesive energies of 22 transition metals missed by 0.4 eV per atom on average, and a compound carries its elements' errors in proportion.", "The states at the Fermi level are averaged over about 0.1 eV.", "A label such as In1 counts that element's sites, in the structure's order.", "The formation energy is relative to hcp Sc (ferromagnetic in r²SCAN, unlike the real metal; the moments lower that metal by about 40 meV per Sc atom), fcc Rh and tetragonal In.", "Our list of phases has no other structure of this formula, so none was compared."], "structure": {"cell": {"a": 4.536, "c": 11.824}, "sites": [["Sc", "2g", 0, 0, 0.3119], ["Rh", "1a", 0, 0, 0], ["In", "2e", 0, 0.5, 0.5], ["In", "2h", 0.5, 0.5, 0.3096], ["In", "4i", 0, 0.5, 0.1275]], "relaxed_in": "r²SCAN", "before_relaxation": {"source": "a guess, made by putting other elements into a known structure and scaling its cell", "space_group": "P4/mmm", "cell": {"a": 4.532, "c": 11.915}, "sites": [["Sc", "2g", 0, 0, 0.3086], ["Rh", "1a", 0, 0, 0], ["In", "2e", 0, 0.5, 0.5], ["In", "2h", 0.5, 0.5, 0.3096], ["In", "4i", 0, 0.5, 0.1228]]}}, "values": {"formation_energy_eV_per_atom": -0.438, "energy_above_hull_meV_per_atom": 0, "cohesive_energy_eV_per_atom": 3.41, "band_gap_eV": 0.0, "states_at_fermi_level_per_eV_per_atom": 0.35, "unenhanced_sommerfeld_coefficient_mJ_per_K2_per_mol_of_atoms": 0.83, "density_g_per_cm3": 7.59, "volume_Å3_per_atom": 22.11, "magnetic_order": "none", "dimensions_of_bonding": 3, "is_polar": false, "nearest_neighbours_Å": {"Rh–In": 2.72, "In–In": 3.01, "Sc–In": 3.15}, "neighbours": {"Sc": "12 In (4 at 3.15, 4 at 3.18 and 4 at 3.21 Å)", "Rh": "8 In at 2.72 Å [cube]", "In1": "4 Sc at 3.18 Å and 8 In (4 at 3.20 and 4 at 3.21 Å) [cuboctahedron]", "In2": "8 In (4 at 3.13 and 4 at 3.20 Å) and 4 Sc at 3.21 Å [cuboctahedron]", "In3": "2 Rh at 2.72 Å (113° apart), 7 In (1 at 3.01, 2 at 3.13 and 4 at 3.21 Å) and 2 Sc at 3.15 Å"}, "shortest_distances_of_other_pairs_Å": {"Sc–Rh": 3.69}, "lowest_mixture_of_other_formulas": [{"formula": "ScRhIn5", "space_group": "P4/mmm", "share_of_atoms": 0.636, "formation_energy_eV_per_atom": -0.459, "structure_is_by_analogy": true}, {"formula": "ScIn3", "space_group": "Pm-3m", "share_of_atoms": 0.364, "formation_energy_eV_per_atom": -0.396, "structure_is_from": "the Materials Project"}], "energy_above_that_mixture_meV_per_atom": -1}, "notes_on_the_results": {"notes": ["No lower state came from starting with parallel or opposed spins."]}, "run_times": {"relaxation_and_ground_state": ["The learned potential PET-MAD, first guess at the structure, which DFT may not use (11 atoms): 12 s on 4 vCPUs (AMD EPYC).", "r²SCAN single point, 6 runs (11 atoms): from 9 s (128 k-points, light settings) to 19 s (128 k-points, spin-polarised, light settings) on 4 vCPUs (AMD EPYC), summing to 86 s.", "r²SCAN single point, 4 runs (22 atoms, 64 k-points, spin-polarised, light settings): 11 to 15 s each on 16 vCPUs (AMD EPYC), summing to 51 s.", "r²SCAN relaxation (11 atoms, 144 k-points, 4 steps): 9 s on 16 vCPUs (AMD EPYC).", "r²SCAN single point with band energies (11 atoms, 196 k-points, bands at 93 k-points): 10 s on 16 vCPUs (AMD EPYC).", "Together these used 25 vCPU-minutes."]}}